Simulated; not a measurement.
{"formula": "SrCu2SiS4", "space_group": "I222", "property": "infrared spectrum", "method": {"name": "r²SCAN, from the harmonic vibrations at Γ and the Born charges", "program": "dft", "known_error": "In our tests of r²SCAN on 200 measured infrared and Raman lines of 41 crystals, half of the frequencies were within 1.6% and nine in ten within 7%, soft ones worst, but no intensity was compared with a measurement."}, "notes": ["By symmetry, the optical modes are 4A, seen in Raman spectra alone; and 5B1 + 6B2 + 6B3, seen in both Raman and infrared spectra.", "Only a few kinds of bond are examined in naming a mode's motion, so it may also stretch others.", "The lines are at their harmonic, transverse frequencies, and a negative one is imaginary. Stability away from Γ wasn't calculated. Intensities are areas, averaged over directions and for a mole of the formula as it's written. A relative one has the largest as 100, and is null where symmetry forbids the line. Brackets give the direction of the field that is absorbed. Only the main shares of the kinetic energy are given.", "The remaining notes are on the crystal's structure and ground state.", "r²SCAN puts Cu's and Ag's filled d levels too high, so such a compound's gap is typically 0.6 to 1.1 eV too narrow, and can close."], "caution": "Some of these results are doubtful; see the notes after them.", "structure": {"cell": {"a": 6.17, "b": 6.789, "c": 7.741}, "sites": [["Sr", "2a", 0, 0, 0], ["Cu", "4j", 0, 0.5, 0.179], ["Si", "2c", 0, 0, 0.5], ["S", "8k", 0.2008, 0.1801, 0.34]], "relaxed_in": "r²SCAN", "starting_structure": "a calculated one from the Alexandria database"}, "values": {"infrared_active_lines": 17, "strongest_line_cm-1": null, "as_calculated_for_the_unstable_structure": {"strongest_line_cm-1": 504, "its_intensity_km_per_mol": 604, "total_intensity_km_per_mol": 2437, "highest_polar_longitudinal_frequency_cm-1": 534, "lines": [{"frequency_cm-1": -46, "symmetry": "B3 (∥ a)", "relative_intensity": 3, "raman_active": true, "kinetic_energy": "Cu 93%"}, {"frequency_cm-1": -44, "symmetry": "B2 (∥ b)", "relative_intensity": 17, "raman_active": true, "kinetic_energy": "Cu 74%, S 20%"}, {"frequency_cm-1": 66, "symmetry": "A", "relative_intensity": null, "raman_active": true, "kinetic_energy": "Cu 100%"}, {"frequency_cm-1": 71, "symmetry": "B3 (∥ a)", "relative_intensity": 3, "raman_active": true, "kinetic_energy": "Sr 59%, S 23%, Cu 18%"}, {"frequency_cm-1": 72, "symmetry": "B1 (∥ c)", "relative_intensity": 1, "raman_active": true, "kinetic_energy": "Cu 64%, Sr 23%"}, {"frequency_cm-1": 85, "symmetry": "B2 (∥ b)", "relative_intensity": 10, "raman_active": true, "kinetic_energy": "Sr 51%, S 27%, Cu 21%"}, {"frequency_cm-1": 134, "symmetry": "B1 (∥ c)", "relative_intensity": 31, "raman_active": true, "kinetic_energy": "Sr 52%, S 36%"}, {"frequency_cm-1": 153, "symmetry": "B2 (∥ b)", "relative_intensity": 11, "raman_active": true, "kinetic_energy": "S 39%, Cu 28%, Sr 18%"}, {"frequency_cm-1": 168, "symmetry": "B3 (∥ a)", "relative_intensity": 17, "raman_active": true, "kinetic_energy": "S 79%, Sr 17%"}, {"frequency_cm-1": 189, "symmetry": "B2 (∥ b)", "relative_intensity": 5, "raman_active": true, "kinetic_energy": "S 77%"}, {"frequency_cm-1": 203, "symmetry": "A", "relative_intensity": null, "raman_active": true, "kinetic_energy": "S 100%"}, {"frequency_cm-1": 226, "symmetry": "B3 (∥ a)", "relative_intensity": 1, "raman_active": true, "kinetic_energy": "S 51%, Si 29%, Cu 20%"}, {"frequency_cm-1": 256, "symmetry": "B1 (∥ c)", "relative_intensity": 6, "raman_active": true, "kinetic_energy": "S 93%"}, {"frequency_cm-1": 271, "symmetry": "A", "relative_intensity": null, "raman_active": true, "kinetic_energy": "S 100%", "motion": "stretches Cu–S"}, {"frequency_cm-1": 284, "symmetry": "B1 (∥ c)", "relative_intensity": 18, "raman_active": true, "kinetic_energy": "S 86%"}, {"frequency_cm-1": 327, "symmetry": "B3 (∥ a)", "relative_intensity": 15, "raman_active": true, "kinetic_energy": "S 64%, Cu 35%", "motion": "stretches Cu–S"}, {"frequency_cm-1": 338, "symmetry": "B2 (∥ b)", "relative_intensity": 14, "raman_active": true, "kinetic_energy": "S 63%, Cu 31%", "motion": "stretches Cu–S"}, {"frequency_cm-1": 388, "symmetry": "A", "relative_intensity": null, "raman_active": true, "kinetic_energy": "S 100%"}, {"frequency_cm-1": 504, "symmetry": "B3 (∥ a)", "relative_intensity": 100, "raman_active": true, "kinetic_energy": "Si 58%, S 42%", "motion": "stretches Si–S"}, {"frequency_cm-1": 506, "symmetry": "B1 (∥ c)", "relative_intensity": 81, "raman_active": true, "kinetic_energy": "Si 62%, S 38%", "motion": "stretches Si–S"}, {"frequency_cm-1": 511, "symmetry": "B2 (∥ b)", "relative_intensity": 70, "raman_active": true, "kinetic_energy": "Si 60%, S 39%", "motion": "stretches Si–S"}]}}, "ground_state": {"method": "r²SCAN", "program": "dft", "energy_above_hull_meV_per_atom": 39, "magnetic_order": "none"}, "notes_on_the_results": {"notes": ["The second strongest line, at 506 cm⁻¹, is 81% as strong as the strongest, so a small error could make them change places. No line or strength counts as a value, since the structure is unstable.", "The Born charges, as means over directions and each element's atoms, are 2.68 for Sr, 0.84 for Cu, 2.82 for Si and −1.79 for S. A line's dipole needn't follow from the mean Born charges, since their principal values run from 0.57 to 1.32 for Cu and from −2.45 to −1.21 for S.", "An imaginary frequency means that in r²SCAN the crystal would distort along that vibration. Moving the atoms along the vibration at 46i cm⁻¹ would lower the space group to C2."]}, "run_times": {"this_property": ["r²SCAN DFPT Γ-point phonons, permittivity and Born charges with their ground state (8 atoms, 5×5×5 k-mesh, further k-points of its own for the field's response): 60 s on 16 vCPUs (Intel Xeon)."]}}